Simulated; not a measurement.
{"formula": "FeSe2", "space_group": "Pnnm", "property": "Seebeck coefficient against doping and temperature", "of": {"carriers": "holes"}, "method": {"name": "Boltzmann equation at a constant relaxation time, on HSE06's bands with spin–orbit coupling", "program": "The DFT code and BoltzTraP2 26.3.1", "known_error": "In our tests on 16 doped crystals with gaps under 1 eV in r²SCAN, it missed 66 measured coefficients by 20 μV/K in the median, and nine in ten by under 70. Our tests had bands that were fitted to HSE06's levels at fewer k-points."}, "notes": ["Each mass is that of one parabolic band with as many holes and the same conductivity or Seebeck coefficient.", "The values without an axis are for grains of all orientations side by side.", "While one sign of carrier conducts, the coefficient depends on how the relaxation time changes with energy, and not on its length. The second set of values has scattering in proportion to the density of states, which in doped crystals missed measurements by more, nearly always falling short, and sometimes had the wrong sign.", "The highest power factor is sought among the dopings of 10¹⁷ to 10²¹ per cm³ that give the coefficient the carriers' own sign, and leave the Fermi level within 0.5 eV of the gap.", "Doping only moves the Fermi level in the static crystal's bands, which is crude at 10²¹ per cm³. Phonon drag and polarons are left out, and whether the crystal can be so doped or so heated isn't calculated."], "structure": {"cell": {"a": 4.783, "b": 5.759, "c": 3.583}, "sites": [["Fe", "2a", 0, 0, 0], ["Se", "4g", 0.2133, 0.3697, 0]], "relaxed_in": "r²SCAN", "starting_structure": "a measured one from the Crystallography Open Database"}, "values": {"net_doping_per_cm3": [1e+18, 1e+19, 1e+20, 1e+21], "seebeck_coefficient_microvolt_per_K": {"300 K": [465, 271, 106, 29], "600 K": [560, 363, 178, 58], "900 K": [619, 421, 231, 89]}, "seebeck_coefficient_with_scattering_by_density_of_states_microvolt_per_K": {"300 K": [415, 222, 66, -3], "600 K": [502, 305, 123, 0], "900 K": [553, 355, 165, 13]}, "seebeck_coefficient_by_axis_microvolt_per_K": {"a": {"300 K": [465, 271, 107, 30], "600 K": [561, 364, 180, 56], "900 K": [619, 421, 231, 82]}, "b": {"300 K": [470, 276, 111, 35], "600 K": [569, 372, 189, 72], "900 K": [635, 437, 248, 111]}, "c": {"300 K": [464, 269, 104, 24], "600 K": [555, 358, 173, 50], "900 K": [611, 414, 223, 80]}}, "conductivity_over_relaxation_time_1e18_per_ohm_m_s": {"300 K": [0.056, 0.55, 5.1, 33], "600 K": [0.05, 0.49, 4.7, 31], "900 K": [0.043, 0.43, 4.1, 28]}, "conductivity_over_relaxation_time_by_axis_1e18_per_ohm_m_s": {"a": {"300 K": [0.05, 0.5, 4.6, 30], "600 K": [0.045, 0.45, 4.2, 28], "900 K": [0.039, 0.39, 3.7, 26]}, "b": {"300 K": [0.033, 0.33, 3.2, 25], "600 K": [0.031, 0.31, 3.0, 24], "900 K": [0.029, 0.29, 2.8, 23]}, "c": {"300 K": [0.084, 0.83, 7.6, 43], "600 K": [0.073, 0.73, 6.7, 40], "900 K": [0.062, 0.61, 5.8, 37]}}, "undoped_seebeck_coefficient_microvolt_per_K": {"900 K": 182}, "undoped_seebeck_coefficient_with_scattering_by_density_of_states_microvolt_per_K": {"900 K": 380}, "undoped_seebeck_coefficient_by_axis_microvolt_per_K": {"a": {"900 K": 224}, "b": {"900 K": 47}, "c": {"900 K": 229}}, "undoped_conductivity_over_relaxation_time_1e18_per_ohm_m_s": {"900 K": 0.00044}, "undoped_conductivity_over_relaxation_time_by_axis_1e18_per_ohm_m_s": {"a": {"900 K": 0.00039}, "b": {"900 K": 0.00033}, "c": {"900 K": 0.00062}}, "undoped_carriers_of_each_sign_per_cm3": {"900 K": 6200000000000000.0}, "fermi_level_below_the_valence_band_top_eV": {"300 K": [-0.08, -0.01, 0.08, 0.34], "600 K": [-0.21, -0.09, 0.06, 0.32], "900 K": [-0.37, -0.19, 0.01, 0.3]}, "conductivity_mass_in_electron_masses": {"300 K": [0.5, 0.51, 0.55, 0.87], "600 K": [0.57, 0.57, 0.6, 0.91], "900 K": [0.65, 0.65, 0.69, 0.99]}, "seebeck_mass_in_electron_masses": {"300 K": [0.8, 0.81, 0.83, 0.95], "600 K": [0.84, 0.84, 0.86, 0.98], "900 K": [0.88, 0.88, 0.9, 1.0]}, "highest_power_factor_over_relaxation_time_1e10_W_per_m_K2_s": {"300 K": 5.9, "600 K": 15, "900 K": 26}, "doping_at_that_power_factor_per_cm3": {"300 K": 6e+19, "600 K": 2e+20, "900 K": 3e+20}, "seebeck_coefficient_at_that_power_factor_microvolt_per_K": {"300 K": 136, "600 K": 144, "900 K": 149}, "gap_of_these_bands_eV": 1.58}, "ground_state": {"method": "r²SCAN", "program": "dft", "energy_above_hull_meV_per_atom": null, "magnetic_order": "none"}, "notes_on_the_results": {"notes": ["HSE06's levels were calculated at every k-point. A rough fit to them, from r²SCAN's bands, served only to choose the first of those k-points.", "The bands have a gap of 1.58 eV, against a gap of 0.77 eV in r²SCAN with spin–orbit coupling.", "Within 0.3 eV of their top, the valence bands have maxima at a point near k = (0.35, 0, 0) (2 valleys). Here k is in the reciprocal axes of the conventional cell. Valleys with a barrier of under 15 meV between them count as one. Where two bands cross, the interpolation can make the crossing look like a valley.", "The sums count the calculated bands' states within 1.2 eV of the band edges, with BoltzTraP2's limit on the Fermi function's argument (fd._FD_XMAX) set to 60. For the second set, our script finds the mean squared velocity at each energy in bins of 0.005 meV, on up to eight randomly shifted k-meshes.", "BoltzTraP2 interpolated the bands from 320 k-points that symmetry leaves distinct, and misses further points near the edges by about 3 meV. As a check, the sums were repeated with those further points in the interpolation, with other random shifts. That changes the given tables of Seebeck coefficients and conductivities by 2% or less, with a coefficient's size taken as at least 86 μV/K and at most 500.", "The undoped values hang on the gap, and the coefficient above all on the assumption that electrons and holes have the same relaxation time. At 900 K they hold only for a perfect crystal, since a real one's defects can outnumber so few carriers. At 300 and 600 K so few carriers cross the gap that they aren't given.", "The remaining notes are on the crystal's structure and ground state.", "At its size, the gap in r²SCAN is typically 20 to 40% too narrow, by our tests, and can be under half the real one."]}, "run_times": {"this_property": ["r²SCAN+SOC single point with band energies, 7 runs (6 atoms, 200 k-points): from 12 s (bands at 46 k-points) to 16 s (bands at 99 k-points) on 16 vCPUs (AMD EPYC), summing to 97 s.", "r²SCAN+SOC single point with band energies, 2 runs (6 atoms, 200 k-points): 19 s (bands at 14 k-points) and 22 s (bands at 16 k-points) on 4 vCPUs (AMD EPYC).", "Gaussian-process model of a hybrid's correction to the bands, 5 runs: 1 to 2 s each on 4 vCPUs (Intel Xeon), summing to 9 s.", "HSE06+SOC single point with band energies, 4 runs (6 atoms, 54 k-points, light settings): from 37 s (bands at 13 k-points) to 42 s (bands at 18 k-points) on 16 vCPUs (AMD EPYC), summing to 2.6 min.", "HSE06+SOC single point with band energies, 4 runs (6 atoms, 54 k-points, light settings): from 2.4 min (bands at 11 k-points) to 8.4 min (bands at 143 k-points) on 16 vCPUs (Intel Xeon), summing to 25 min.", "BoltzTraP2, band interpolation and Boltzmann transport, 2 runs (6 atoms, 8 bands): 21 s (320 irreducible k-points) and 21 s (360 irreducible k-points) on 4 vCPUs (Intel Xeon).", "BoltzTraP2, band interpolation and search for valleys (6 atoms, 8 bands, 320 irreducible k-points): 5 s on 4 vCPUs (Intel Xeon).", "Together these used 7.9 vCPU-hours."]}}